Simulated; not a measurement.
{"step": "AlH(CH3)2* → Al(CH3)2* + H*", "covered_by": "Al*, 4 in the cell, or 3.9 a nm²", "face": "IrAl(110)", "about": "Part of a network of reactions for the thermal atomic layer deposition of IrAl on itself. The slab was cut from the crystal at rev-vdW-DF2's lattice (a = 3.006 Å), and is 6.5 Å thick, with its lowest 50% of atoms held and Al and Ir outermost. In rev-vdW-DF2 it had the lowest surface energy, by only 1 to 3%, of 8 endings of 5 low-index faces that aren't polar, each in its smallest cell, at chemical potentials midway between those of the film's equilibria with its two neighbouring solids. In rev-vdW-DF2's tests of this slab with Cl, CO and an adatom, a finer k-mesh than the energies' moved an energy of adsorption by up to 0.04 eV (2.2%), a wider cell (where the site was the same) by 0.02 eV (1.0%), and more held layers by 0.08 eV (4.1%), where the percentages are of those energies' mean size.", "method": "Plane-wave PAW DFT in our DFT code. rev-vdW-DF2 made the structures and vibrations, from starts that learned potentials proposed, and r²SCAN+rVV10, optB88-vdW and RPBE are single points on those structures. optB88-vdW is close kin to rev-vdW-DF2, so their agreement shows little. RPBE has no dispersion, so it binds large fragments too weakly, to the slab and to each other. A star marks what is adsorbed. Energies are electronic, with no zero-point energy unless they say so. PET-MAD ran with D3 dispersion. The slab is Al32Ir32, with its lowest 32 atoms held, in a cell of 1.02 nm² by 25 Å, with a dipole correction. Its k-mesh is 2×2 shifted for structures and 3×3 for energies, which are extrapolated from a Gaussian smearing of 0.2 eV. Each energy had a search for lower electronic states. rev-vdW-DF2's also tested for a magnet, and the other methods have spin only where it found one. In a bond or a structure the slab's atoms are marked (s) and the layer's (l), and z is from the slab's highest atom under the layer alone. Atoms count as bonded within 1.22 times the sum of their covalent radii plus 0.1 Å, and hollows of different stacking aren't told apart. Wavenumbers are with the slab held still, so by the reduced mass the stretch of a bond to one of its atoms is too low, by up to about half where that atom is much the lighter. The layer is held still too, so the stretch of a heavy atom's bond to one of its light atoms can be several times too low. The layer serves as the surface. Its atoms stay near their places in the lowest arrangement found in which all touch the slab, and none of the slab's moves by over about 1.8 Å. Each energy is taken against that layer alone. Whatever the equation names is added to the whole layer. Whether such a layer would form, or last at a process's temperature, isn't tested here. Each reactant and product is at its lowest found, in a cell of its own with the whole layer.", "the_layer_alone_in_rev-vdW-DF2": {"copies_by_their_bonds": {"Al to 2 Al and 2 Ir": 4}}, "search": "The learned potential PET-MAD began 18 scans and 40 guesses with the bonds half made, and refined the lowest. DFT tried 4 of its lowest paths, and a lower one may exist. Moves between sites are taken to be faster than the step.", "known_errors": ["Against 15 barriers of small molecules on Ru, Rh, Ir and NiAl, derived from measurements (three are those of functionals that match molecular beams, one of them RPBE), the mean absolute error was 0.41 eV (46% of the mean size) in rev-vdW-DF2, 0.50 (55%) in r²SCAN+rVV10, 0.35 (39%) in optB88-vdW and 0.16 (18%) in RPBE. On average rev-vdW-DF2 put the 7 from the gas 0.56 eV (77%) too low, the 5 splittings on the surface 0.29 eV (31%) too low and the 3 recombinations 0.28 eV (22%) too high. In rev-vdW-DF2, 29 differences between them of over 0.2 eV (0.87 on average) were 58% off, and 86% had the right sign. So rev-vdW-DF2 missed our pass mark (0.2 eV and 25%, with differences under 50% off and 85% right in sign). RPBE met it. Trends between faces are barely tested. No measured case had a halogen, a precursor or a large ligand, or was on Mo or a silicide.", "In all 26 whole reactions that were checked against tabulated enthalpies (of metal halides, carbonyls and RuO₄), all four methods put the way from the gaseous precursor to the film too far uphill, by a mean 1.6 to 1.9 eV a molecule (47% to 57% of the mean size). Their spread doesn't show this error, and how it's shared among the steps is unknown.", "That check is of clean faces. Among spectators only two values were checked, water's binding among O on Ru and CO's barrier to burning among O on Rh (with 0.44 of a layer, against the measured 0.5), and the mean absolute error was 0.18 eV (20% of the mean size) in rev-vdW-DF2, 0.33 (37%) in r²SCAN+rVV10, 0.18 (21%) in optB88-vdW and 0.27 (30%) in RPBE. These are too few for a pass.", "A lower arrangement may exist. A fragment that is no step's reactant has seldom had such a start.", "Of 161 random states and tops on covered faces, a search twice as long from another seed found one lower by over 0.1 eV for 29 (18%), by 1.12 eV at most, and only a higher one for 25. It found one for 1 of the 2 that had none.", "In 14 random cases with no spin in the narrower cells, VASP's r²SCAN+rVV10 gave the saddles' heights over their two ends within 0.008 eV of this program's on average (1.0% of their mean size), and 0.04 eV at worst."], "outcome": "In DFT a rough band between a minimum of the reactants and one of the products showed no saddle above both, so the top is the highest minimum on it.", "top_above_the_reactants_eV": {"covered": {"rev-vdW-DF2": 0.32, "r²SCAN+rVV10": 0.36, "optB88-vdW": 0.3, "RPBE": 0.15, "range": "0.21 eV, 74% of their mean size (0.06 eV without RPBE)"}, "clean": {"rev-vdW-DF2": 0.31, "r²SCAN+rVV10": 0.34, "optB88-vdW": 0.33, "RPBE": 0.31}}, "top_above_the_free_molecule_eV": {"covered": {"rev-vdW-DF2": -1.47, "r²SCAN+rVV10": -1.68, "optB88-vdW": -1.54, "RPBE": -1.33, "range": "0.35 eV, 23% of their mean size (0.21 eV without RPBE)", "signs": "agree"}, "clean": {"rev-vdW-DF2": -2.55, "r²SCAN+rVV10": -2.89, "optB88-vdW": -2.45, "RPBE": -1.82}}, "top_above_the_products_eV": {"covered": {"rev-vdW-DF2": 1.2, "r²SCAN+rVV10": 1.38, "optB88-vdW": 1.1, "RPBE": 0.62, "range": "0.76 eV, 71% of their mean size (0.28 eV without RPBE)"}, "clean": {"rev-vdW-DF2": 0.34, "r²SCAN+rVV10": 0.45, "optB88-vdW": 0.27, "RPBE": 0.25}}, "reaction_energy_eV": {"covered": {"rev-vdW-DF2": -0.88, "r²SCAN+rVV10": -1.02, "optB88-vdW": -0.79, "RPBE": -0.48, "range": "0.54 eV, 68% of their mean size (0.23 eV without RPBE)", "signs": "agree"}, "clean": {"rev-vdW-DF2": -0.04, "r²SCAN+rVV10": -0.11, "optB88-vdW": 0.06, "RPBE": 0.06}}, "rise_of_the_top_from_the_clean_face_eV": {"rev-vdW-DF2": 1.08, "r²SCAN+rVV10": 1.2, "optB88-vdW": 0.91, "RPBE": 0.49, "range": "0.71 eV, 77% of their mean size (0.29 eV without RPBE)", "signs": "agree"}, "rates": {"about": "By transition-state theory, at kT/h over the highest in free energy of the top and the two sides, with no tunnelling, diffusion or count of equivalent paths. Where two fragments meet, a constant is per site, and is to be multiplied by both coverages. The adsorbate's atoms vibrate harmonically on a rigid slab, with imaginary modes and those under 50 cm⁻¹ raised to that, which understates the entropy of what is loosely bound. They leave out the layer's own vibrations and the entropy of its arrangements.", "°C": [200, 300, 400], "forward": {"rev-vdW-DF2_zero_point_change_to_the_top_eV": -0.03, "rev-vdW-DF2_prefactor_over_the_top_at_300_°C_per_s": "1.3e+14", "log10_rate_constant_per_s": {"rev-vdW-DF2": [11.0, 11.6, 12.1], "r²SCAN+rVV10": [10.5, 11.2, 11.8], "optB88-vdW": [11.1, 11.7, 12.2], "RPBE": [12.8, 13.1, 13.1], "range": [2.3, 1.9, 1.3], "range_without_RPBE": [0.6, 0.5, 0.4]}}, "backward": {"rev-vdW-DF2_zero_point_change_to_the_top_eV": 0.0, "rev-vdW-DF2_prefactor_over_the_top_at_300_°C_per_s": "2.5e+14", "log10_rate_constant_per_s": {"rev-vdW-DF2": [1.6, 3.9, 5.5], "r²SCAN+rVV10": [-0.4, 2.3, 4.2], "optB88-vdW": [2.6, 4.8, 6.3], "RPBE": [7.7, 8.9, 9.6], "range": [8.1, 6.6, 5.4], "range_without_RPBE": [3.0, 2.5, 2.1]}}, "from_the_gas": {"about": "Of an ideal gas that is trapped at every collision, and then either leaves or takes this step, on 15 sites a nm².", "collisions_per_site_and_s_at_10_Pa": [11000.0, 9600.0, 8900.0], "log10_chance_per_collision": {"rev-vdW-DF2": [0.0, 0.0, 0.0], "r²SCAN+rVV10": [0.0, 0.0, 0.0], "optB88-vdW": [0.0, 0.0, 0.0], "RPBE": [0.0, 0.0, 0.0], "range": [0.0, 0.0, 0.0], "range_without_RPBE": [0.0, 0.0, 0.0]}}}, "in_rev-vdW-DF2": {"apart": {"AlH(CH3)2*": "Al to 2 Al; H to 1 Al", "Al(CH3)2*": "Al to 4 Al and 2 Ir", "H*": "H to 1 Al"}, "along_the_path": {"before": {"eV_against_the_top_on_the_structures_mesh": -0.31, "parting_Al1–H10_Å": 1.87, "bonded": "Al to 2 Al; H to 1 Al"}, "top": {"eV_against_the_top_on_the_structures_mesh": 0.0, "parting_Al1–H10_Å": 4.01, "bonded": "Al to 1 Al; H to 1 Al"}, "after": {"eV_against_the_top_on_the_structures_mesh": 0.0, "parting_Al1–H10_Å": 4.01, "bonded": "Al to 1 Al; H to 1 Al"}}, "at_the_top": {"bonds_to_the_slab_Å": {"Al1–Al(l)": [2.62], "H10–Al(l)": [1.6]}, "own_bonds_Å": {"Al1–C2": 1.97, "Al1–C6": 1.97}, "bader_charge_e": "not given, as its basins were doubtful", "work_function_eV": {"the_layer_alone": 4.16, "with_it": 4.26}, "wavenumbers_cm-1": "6 18 33 49 60 108 120 145 231 348 461 521 552 609 630 665 717 1173 1177 1392 1394 1396 1404 1766 2916 2918 2982 2984 3009 3010", "structure_Å": "Al1 0.00 0.00 4.37; C2 -1.02 -1.37 5.34; H3 -0.85 -1.34 6.43; H4 -0.79 -2.39 4.98; H5 -2.10 -1.22 5.16; C6 0.81 1.53 5.30; H7 0.95 1.35 6.38; H8 1.78 1.82 4.87; H9 0.14 2.41 5.20; H10 -3.17 2.22 3.33; Al(l) 0.19 -0.15 1.76; Al(l) -3.25 2.29 1.73"}}, "notes": ["On the clean face, the Al–H distance is already 2.11 Å in the minimum before the saddle, which is past what counts as a bond. "], "doubts": ["Some of these results are doubtful; see the notes after them."], "notes_on_the_results": {"doubts": ["On PET-MAD 92 of 112 starts of AlH(CH3)2* broke up, so it may split as it lands. Its state is only the lowest that stayed whole.", "AlH(CH3)2* on the clean face is 0.72 eV higher in rev-vdW-DF2 in the lowest pose found with no bond past the usual limit.", "On PET-MAD 61 of 112 starts of AlH(CH3)2* on the clean face broke up, so it may split as it lands. Its state is only the lowest that stayed whole."]}, "run_times": ["a search for a fragment's layers with the learned potential PET-MAD (84 atoms): 885 s on 16 vCPUs (AMD EPYC).", "anneals by molecular dynamics, and relaxations with a learned potential, and not DFT (68 atoms): 103 s on one shared H100.", "relaxations with a learned potential, and not DFT (68 atoms): 1 s on one shared H100.", "rev-vdW-DF2 relaxation of a slab in our DFT code, 4 runs (68 atoms): 38 to 52 s each on 16 vCPUs (AMD EPYC).", "rev-vdW-DF2 single point on a slab in our DFT code, with a search for lower electronic states, 4 runs (68 to 78 atoms): 30 to 231 s each on 16 vCPUs (AMD EPYC, Intel Xeon).", "a search for a fragment's poses with the learned potential PET-MAD (78 atoms): 1,108 s on 16 vCPUs (Intel Xeon).", "a search for a step's saddles with the learned potential PET-MAD (78 atoms): 1,057 s on 16 vCPUs (AMD EPYC).", "rev-vdW-DF2 search for a saddle and its ends in our DFT code, with the learned potential PET-MAD choosing the steps (78 atoms): 2,240 s on 16 vCPUs (AMD EPYC).", "r²SCAN+rVV10 single point on a slab in our DFT code, with a search for lower electronic states, 2 runs (68 to 78 atoms): 113 to 124 s each on 16 vCPUs (AMD EPYC).", "optB88-vdW single point on a slab in our DFT code, with a search for lower electronic states, 2 runs (68 to 78 atoms): 75 to 111 s each on 16 vCPUs (Intel Xeon).", "RPBE single point on a slab in our DFT code, with a search for lower electronic states, 2 runs (68 to 78 atoms): 22 to 90 s each on 16 vCPUs (AMD EPYC, Intel Xeon).", "rev-vdW-DF2 force constants of an adsorbate by finite differences in our DFT code, 2 runs (78 atoms): 286 to 291 s each on 16 vCPUs (AMD EPYC)."]}